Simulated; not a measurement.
{"formula": "C6H8N10O10", "space_group": "P-1", "property": "band gap", "method": {"name": "HSE06, without phonons or spin–orbit coupling, but for the values that name the coupling", "program": "dft", "known_error": ""}, "notes": ["Coordinates of k are in the reciprocal axes of the conventional cell."], "values": {"band_gap_eV": 3.39, "gap_type": "indirect, but nearly direct", "valence_top_at": "zone-boundary point k = (0.5, 0.5, 0)", "conduction_bottom_at": "Γ", "least_direct_gap_eV": 3.41, "least_direct_gap_at": "Γ", "band_gap_with_spin_orbit_eV": 3.4}, "structure": {"cell": {"a": 6.609, "b": 6.692, "c": 8.065, "alpha": 79.37, "beta": 76.99, "gamma": 72.37}, "sites": [["C", "2i", 0.0565, 0.0533, 0.4279], ["C", "2i", 0.27, 0.2307, 0.2915], ["C", "2i", 0.4275, 0.3494, 0.2621], ["H", "2i", 0.0309, 0.6766, 0.0827], ["H", "2i", 0.0536, 0.329, 0.7046], ["H", "2i", 0.1683, 0.1237, 0.8392], ["H", "2i", 0.2132, 0.359, 0.8277], ["O", "2i", 0.1868, 0.5662, 0.4374], ["O", "2i", 0.2125, 0.1305, 0.4511], ["O", "2i", 0.2839, 0.5691, 0.926], ["O", "2i", 0.3561, 0.8637, 0.9292], ["O", "2i", 0.4898, 0.6444, 0.3297], ["N", "2i", 0.0229, 0.0931, 0.2714], ["N", "2i", 0.1011, 0.284, 0.8213], ["N", "2i", 0.1613, 0.2106, 0.1829], ["N", "2i", 0.3706, 0.5297, 0.3438], ["N", "2i", 0.3959, 0.6956, 0.8682]], "relaxed_in": "r²SCAN+rVV10", "starting_structure": "a measured one from the Crystallography Open Database"}, "ground_state": {"method": "r²SCAN+rVV10", "program": "dft", "energy_above_hull_meV_per_atom": 554, "band_gap_eV": 2.56, "magnetic_order": "none"}, "notes_on_the_results": {"notes": ["The gap with spin–orbit coupling is HSE06's, plus the 0.01 eV that the coupling adds to the gap in r²SCAN on this structure."]}, "run_times": {"this_property": ["HSE06 single point with band energies (34 atoms, 32 k-points, bands at 5 k-points): 25 s on 16 vCPUs (AMD EPYC).", "r²SCAN single point, 2 runs (34 atoms): 7 s (32 k-points) and 14 s (120 k-points) on 16 vCPUs (AMD EPYC).", "r²SCAN single point with band energies, 2 runs (34 atoms, 32 k-points): 9 s (bands at 46 k-points) and 19 s (bands at 130 k-points) on 16 vCPUs (AMD EPYC).", "r²SCAN+SOC single point with band energies (34 atoms, 32 k-points, with a search for the band edges over many further k-points): 17 s on 16 vCPUs (AMD EPYC).", "Together these used 24 vCPU-minutes.", "Of these, the runs added for a study of the band edges with spin–orbit coupling (methods run: r²SCAN, r²SCAN+SOC) used 18 vCPU-minutes.", "A calculation may also rest on runs that weren't added for it."]}}